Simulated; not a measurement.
{"formula": "TlIn4Br5", "space_group": "Immm", "property": "electric field gradients and quadrupole couplings", "method": {"name": "r²SCAN+rVV10", "program": "dft", "known_error": "In our tests on 74 crystals, 83 quadrupole couplings of various elements lay typically 10% from the measured ones, and within 25% four times in five, though small ones can be far off."}, "notes": ["The gradients are for atoms at rest. Vzz is the tensor's principal value of largest size. A coupling is the size of eQVzz/h, for the isotope's tabulated quadrupole moment Q (Stone, IAEA, INDC(NDS)-0833, 2021). A site's number counts its element's sites in the structure's order.", "Spin–orbit coupling is left out, which can move the gradients at and beside Tl and In. In our tests it moved some heavy elements' by next to nothing, and Bi's in Bi₂Se₃ by over half.", "We haven't compared a gradient at Tl with measurement, so the known error doesn't cover it.", "The remaining notes are on the crystal's structure and ground state.", "Without spin–orbit coupling, the gap in r²SCAN+rVV10 of a halide of Tl or Pb is typically about 10% too narrow."], "values": {"sites": {"Tl": {"Vzz_1e21_V_per_m2": 0.25, "asymmetry": 0.33}, "In1": {"Vzz_1e21_V_per_m2": 0.043, "asymmetry": 0.24, "isotope": "115In", "quadrupole_coupling_size_MHz": 0.808, "highest_NQR_line_MHz": 0.134}, "In2": {"Vzz_1e21_V_per_m2": -0.075, "asymmetry": 0.73, "isotope": "115In", "quadrupole_coupling_size_MHz": 1.4, "highest_NQR_line_MHz": 0.223}, "Br1": {"Vzz_1e21_V_per_m2": -0.96, "asymmetry": 0.11, "Vzz_axis": "along b (towards a neighbouring Tl)", "isotope": "79Br", "quadrupole_coupling_size_MHz": 7.14, "highest_NQR_line_MHz": 3.58}, "Br2": {"Vzz_1e21_V_per_m2": 0.45, "asymmetry": 0.1, "Vzz_axis": "along b (towards a neighbouring In)", "isotope": "79Br", "quadrupole_coupling_size_MHz": 3.39, "highest_NQR_line_MHz": 1.7}, "Br3": {"Vzz_1e21_V_per_m2": 0.073, "asymmetry": 0.52, "Vzz_axis": "along a", "isotope": "79Br", "quadrupole_coupling_size_MHz": 0.544, "highest_NQR_line_MHz": 0.284}}}, "structure": {"cell": {"a": 4.644, "b": 6.562, "c": 23.172}, "sites": [["Tl", "2a", 0, 0, 0], ["In", "4i", 0, 0, 0.2008], ["In", "4i", 0, 0, 0.4002], ["Br", "2d", 0.5, 0, 0.5], ["Br", "4j", 0.5, 0, 0.1013], ["Br", "4j", 0.5, 0, 0.3006]], "relaxed_in": "r²SCAN+rVV10", "starting_structure": "a calculated one from the Alexandria database"}, "ground_state": {"method": "r²SCAN+rVV10", "program": "dft", "energy_above_hull_meV_per_atom": 68, "magnetic_order": "none"}, "notes_on_the_results": {"notes": ["By Löwdin's projections, Br1's p orbital along the axis of Vzz holds 1.78 electrons, and the two across it 1.78 each on average; Br2's p orbital along the axis of Vzz holds 1.78 electrons, and the two across it 1.78 each on average; Br3's p orbital along the axis of Vzz holds 1.78 electrons, and the two across it 1.78 each on average. These counts move charge from anions to cations, so they compare only between sites with like neighbours, and to about 0.03 electron. In our tests an imbalance of under 0.2 electron followed the gradient poorly."]}, "run_times": {"this_property": ["r²SCAN+rVV10 single point with electric field gradients (10 atoms, 120 k-points): 35 s on 4 vCPUs (Intel Xeon).", "r²SCAN+rVV10 single point (10 atoms, 120 k-points): 43 s on 4 vCPUs (Intel Xeon).", "Together these used 5.2 vCPU-minutes."]}}